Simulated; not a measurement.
{"formula": "Eu4N2HBr", "space_group": "R-3m", "property": "Mössbauer parameters", "of": {"nucleus": "151Eu"}, "method": {"name": "r²SCAN", "program": "dft", "known_error": "In our tests its isomer shifts missed 26 measured ones by 1.3 mm/s on average, of a range of 14."}, "notes": ["The parameters are for atoms at rest. Velocities are for the γ ray of 21.54 keV. The coupling is eQVzz, for the ground level's tabulated quadrupole moment Q of +903 mb (Stone, IAEA, INDC(NDS)-0833, 2021). A site's number counts its element's sites in the structure's order.", "The isomer shift is against EuF₃, from the density at the nucleus by a straight line that is fitted to the measured shifts of 26 sites. It spreads the shifts of Eu(II) about half as widely again as they are measured. For Eu(III) it has held only in oxides and a fluoride. Beside Cl and Br, r²SCAN left that ion partly divalent, and its shift 4 mm/s too low. We haven't compared this nucleus's calculated couplings with measured ones.", "Spin–orbit coupling is left out, which can move the gradients at and beside Eu. In our tests it moved some heavy elements' by next to nothing, and Bi's in Bi₂Se₃ by over half.", "The gradients are those of the magnetic state, whose order, uneven filling of the orbitals or slight distortion can give a site a gradient or an asymmetry that the structure's symmetry forbids.", "In a metal, Eu that is really trivalent or of intermediate valence can come out too nearly divalent, with a shift that is several mm/s too low.", "The remaining notes are on the crystal's structure and ground state.", "r²SCAN can make the volume of a compound of divalent Eu 5% too small.", "r²SCAN can choose the wrong magnetic order in a metal."], "caution": "The crystal's structure or ground state is in some doubt; see the notes after the results.", "structure": {"cell": {"a": 3.705, "c": 39.972}, "sites": [["Eu", "6c", 0, 0, 0.1082], ["Eu", "6c", 0, 0, 0.374], ["N", "6c", 0, 0, 0.2577], ["H", "3a", 0, 0, 0], ["Br", "3b", 0, 0, 0.5]], "relaxed_in": "r²SCAN", "starting_structure": "a calculated one, made by putting other elements into a structure from the Materials Project or the Crystallography Open Database and relaxing it with the learned potential PET-OMat"}, "values": {"sites": {"Eu1": {"isomer_shift_mm_per_s": -7.3, "quadrupole_coupling_mm_per_s": 3.7, "Vzz_1e21_V_per_m2": 2.94, "asymmetry": 0, "Vzz_axis": "along c"}, "Eu2": {"isomer_shift_mm_per_s": -7.1, "quadrupole_coupling_mm_per_s": 5.53, "Vzz_1e21_V_per_m2": 4.4, "asymmetry": 0, "Vzz_axis": "along c"}}, "mean_isomer_shift_mm_per_s": -7.2}, "ground_state": {"method": "r²SCAN", "program": "dft", "energy_above_hull_meV_per_atom": 5, "magnetic_order": "ferromagnetic", "kind_of_order_is_decided_in_this_method": false}, "notes_on_the_results": {"notes": ["No hyperfine field is given, since in our tests at Eu and Gd its contact part was 3 to 8 times the whole measured field.", "The remaining notes are on the crystal's structure and ground state.", "The magnetic order is undecided, since the lowest states are too close to rank with confidence.", "r²SCAN puts europium's filled 4f states too high, which often closes a gap, and then makes its magnetic order unreliable. In that functional the crystal's electrons nearly fill whole bands, so the real one may well be a semiconductor."]}, "run_times": {"this_property": ["r²SCAN single point with electric field gradients, 2 runs (8 atoms, spin-polarised): 48 s (1,568 k-points) and 2.4 min (3,125 k-points) on 16 vCPUs (Intel Xeon)."]}}